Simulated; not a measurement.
{"material": "amorphous Al₀.₉Y₀.₁O₀.₉₁N₀.₃₉ on 4H-SiC", "family": "amorphous insulators on GaN and silicon carbide", "design": {"channel": "4H-SiC", "host": "Al", "guest": "Y", "share": 0.1, "nitrogen": 0.3}, "what": "one periodic stack of amorphous Al₀.₉Y₀.₁O₀.₉₁N₀.₃₉ and 4H-SiC(0001), with two interfaces", "formula": "Al46Y5C120H24N23O54Si120", "method": "Quenched from the melt with the learned potential PET-MAD, and partly relaxed in r²SCAN with the channel's inner planes held. The barriers use this stack's line-up, HSE06 edges for the channel, and dielectric-dependent PBE0 edges for the vibrating glass. The channel is two mirrored halves, whose backs are capped with hydrogen and face each other across a gap.", "check_against_measurements": {"summary": "Barriers for holes were compared with 18 photoemission values from three groups, mostly of simple oxides on GaN. A change of insulator within one group's values was 0.63 eV off, against 1.03 eV for predicting no change, but among the metal oxides alone it was hardly better than predicting no change. Barriers for electrons failed the same check (1.6 eV off, no better than no change), and oxynitrides, the interface's own dipole and the other properties are unchecked.", "properties": {"barrier for holes": {"bar": "missed, with an error in a change of 0.63 eV, where 0.5 was allowed and predicting no change gives 1.03", "least_change_taken_as_resolved": "0.65 eV"}}, "failed": {"barrier for electrons": "an error in a change of 1.63 eV, against a bar of 0.50 and 1.60 for predicting no change"}}, "known_limit": "Against 12 measured cases on GaN and SiC, ten of this method's conduction edges were within about 0.8 eV, as often high as low. MgO's was about 3 eV too low, and that of an oxide of Al and Ti 1.5 eV too high. So a change in the barrier for electrons between insulators was no better than predicting none.", "caveats": ["By our own rule, a cell is partly crystallised if its cations' strongest Bragg peak is over half a perfect crystal's. Glassy ones have 0.15 to 0.4 of it, and some lie between.", "The hybrid's gaps of these glasses can miss those of real films by about 2 eV either way. Silica's is 9.9 eV against a measured 8.9 (Afanas'ev and Stesmans, 2000), and MgO's barriers on GaN are 2.3 eV for holes and 0.1 for electrons, against a measured 1.2 and 2.8 (Supardan and colleagues, 2019)."], "against_photoemission": "This very pair wasn't compared. In the check's Al₂O₃ on 4H-SiC, the insulator's conduction edge over the channel's valence edge is 0.82 eV below one group's measured value, and the barrier for holes is 0.71 eV above one group's measured value. Nitrogen moves the valence edge, and this design may miss by another amount.", "quench_ps": 13.8, "partly_crystallised": false, "strongest_bragg_peak_of_the_cations": 0.262, "barriers_ev": {"electrons": 0.169, "holes": 1.944}, "r2scan_gap_at_one_k_point_ev": 1.498, "largest_force_left_ev_angstrom": 0.048, "structure_from_learned_potential": {"lattice_angstrom": [[9.228, 5.328, 0.0], [-9.228, 5.328, 0.0], [0.0, 0.0, 45.011]], "sites_fractional": [["Si", 0.0086, 0.509, 0.608], ["Si", 0.1679, 0.8392, 0.609], ["Si", 0.0008, 0.0015, 0.607], ["Si", 0.1733, 0.3376, 0.611], ["Si", 0.3412, 0.671, 0.6088], ["Si", 0.3405, 0.1761, 0.6107], ["Si", 0.5072, 0.5066, 0.6077], ["Si", 0.6743, 0.8415, 0.6086], ["Si", 0.4959, 0.9982, 0.6124], ["Si", 0.6759, 0.342, 0.611], ["Si", 0.8378, 0.6714, 0.6082], ["Si", 0.8359, 0.1751, 0.6113], ["C", 0.1748, 0.674, 0.5951], ["C", 0.3362, 0.006, 0.5964], ["C", 0.1709, 0.17, 0.5957], ["C", 0.3374, 0.5027, 0.5951], ["C", 0.505, 0.839, 0.5957], ["C", 0.5071, 0.3394, 0.5954], ["C", 0.6721, 0.6731, 0.5944], ["C", 0.8364, 0.0078, 0.5947], ["C", 0.6652, 0.1679, 0.5974], ["C", 0.8397, 0.5059, 0.5946], ["C", 0.0014, 0.8361, 0.5939], ["C", 0.0058, 0.3392, 0.5957], ["Si", 0.1681, 0.6677, 0.553], ["Si", 0.3343, 0.0016, 0.5538], ["Si", 0.1677, 0.1675, 0.5534], ["Si", 0.3333, 0.4999, 0.5531], ["Si", 0.5009, 0.835, 0.5533], ["Si", 0.5013, 0.3339, 0.5533], ["Si", 0.6675, 0.6676, 0.5526], ["Si", 0.8334, 0.0018, 0.553], ["Si", 0.6659, 0.1664, 0.5543], ["Si", 0.834, 0.5005, 0.5529], ["Si", 0.0001, 0.8335, 0.5525], ["Si", 0.0009, 0.334, 0.5536], ["C", 0.1667, 0.5, 0.539], ["C", 0.3333, 0.8333, 0.539], ["C", 0.1667, 1.0, 0.539], ["C", 0.3333, 0.3333, 0.539], ["C", 0.5, 0.6667, 0.539], ["C", 0.5, 0.1667, 0.539], ["C", 0.6667, 0.5, 0.539], ["C", 0.8333, 0.8333, 0.539], ["C", 0.6667, 1.0, 0.539], ["C", 0.8333, 0.3333, 0.539], ["C", 0.0, 0.6667, 0.539], ["C", 0.0, 0.1667, 0.539], ["Si", 0.1667, 0.5, 0.497], ["Si", 0.3333, 0.8333, 0.497], ["Si", 0.1667, 1.0, 0.497], ["Si", 0.3333, 0.3333, 0.497], ["Si", 0.5, 0.6667, 0.497], ["Si", 0.5, 0.1667, 0.497], ["Si", 0.6667, 0.5, 0.497], ["Si", 0.8333, 0.8333, 0.497], ["Si", 0.6667, 1.0, 0.497], ["Si", 0.8333, 0.3333, 0.497], ["Si", 0.0, 0.6667, 0.497], ["Si", 0.0, 0.1667, 0.497], ["C", 0.1667, 0.6667, 0.4829], ["C", 0.3333, 0.0, 0.4829], ["C", 0.1667, 0.1667, 0.4829], ["C", 0.3333, 0.5, 0.4829], ["C", 0.5, 0.8333, 0.4829], ["C", 0.5, 0.3333, 0.4829], ["C", 0.6667, 0.6667, 0.4829], ["C", 0.8333, 0.0, 0.4829], ["C", 0.6667, 0.1667, 0.4829], ["C", 0.8333, 0.5, 0.4829], ["C", 0.0, 0.8333, 0.4829], ["C", 0.0, 0.3333, 0.4829], ["Si", 0.1667, 0.6667, 0.441], ["Si", 0.3333, 0.0, 0.441], ["Si", 0.1667, 0.1667, 0.441], ["Si", 0.3333, 0.5, 0.441], ["Si", 0.5, 0.8333, 0.441], ["Si", 0.5, 0.3333, 0.441], ["Si", 0.6667, 0.6667, 0.441], ["Si", 0.8333, 0.0, 0.441], ["Si", 0.6667, 0.1667, 0.441], ["Si", 0.8333, 0.5, 0.441], ["Si", 0.0, 0.8333, 0.441], ["Si", 0.0, 0.3333, 0.441], ["C", 1.0, 0.5, 0.4272], ["C", 0.1667, 0.8333, 0.4272], ["C", 0.0, 0.0, 0.4272], ["C", 0.1667, 0.3333, 0.4272], ["C", 0.3333, 0.6667, 0.4272], ["C", 0.3333, 0.1667, 0.4272], ["C", 0.5, 0.5, 0.4272], ["C", 0.6667, 0.8333, 0.4272], ["C", 0.5, 1.0, 0.4272], ["C", 0.6667, 0.3333, 0.4272], ["C", 0.8333, 0.6667, 0.4272], ["C", 0.8333, 0.1667, 0.4272], ["Si", 1.0, 0.5, 0.3851], ["Si", 0.1667, 0.8333, 0.3851], ["Si", 0.0, 0.0, 0.3851], ["Si", 0.1667, 0.3333, 0.3851], ["Si", 0.3333, 0.6667, 0.3851], ["Si", 0.3333, 0.1667, 0.3851], ["Si", 0.5, 0.5, 0.3851], ["Si", 0.6667, 0.8333, 0.3851], ["Si", 0.5, 1.0, 0.3851], ["Si", 0.6667, 0.3333, 0.3851], ["Si", 0.8333, 0.6667, 0.3851], ["Si", 0.8333, 0.1667, 0.3851], ["C", 0.1667, 0.6667, 0.3711], ["C", 0.3333, 0.0, 0.3711], ["C", 0.1667, 0.1667, 0.3711], ["C", 0.3333, 0.5, 0.3711], ["C", 0.5, 0.8333, 0.3711], ["C", 0.5, 0.3333, 0.3711], ["C", 0.6667, 0.6667, 0.3711], ["C", 0.8333, 0.0, 0.3711], ["C", 0.6667, 0.1667, 0.3711], ["C", 0.8333, 0.5, 0.3711], ["C", 0.0, 0.8333, 0.3711], ["C", 0.0, 0.3333, 0.3711], ["H", 0.1667, 0.6667, 0.3473], ["H", 0.3333, 0.0, 0.3473], ["H", 0.1667, 0.1667, 0.3473], ["H", 0.3333, 0.5, 0.3473], ["H", 0.5, 0.8333, 0.3473], ["H", 0.5, 0.3333, 0.3473], ["H", 0.6667, 0.6667, 0.3473], ["H", 0.8333, 0.0, 0.3473], ["H", 0.6667, 0.1667, 0.3473], ["H", 0.8333, 0.5, 0.3473], ["H", 0.0, 0.8333, 0.3473], ["H", 0.0, 0.3333, 0.3473], ["Si", 0.9951, 0.4965, 0.003], ["Si", 0.1524, 0.8264, 0.9992], ["Si", 0.9963, 0.0012, 0.0006], ["Si", 0.1629, 0.336, 0.0006], ["Si", 0.331, 0.6742, 0.9989], ["Si", 0.3255, 0.1648, 0.0007], ["Si", 0.4907, 0.5001, 0.9996], ["Si", 0.6629, 0.8366, 0.9994], ["Si", 0.4978, 0.0018, 0.998], ["Si", 0.6614, 0.3372, 0.9994], ["Si", 0.8277, 0.6667, 0.0003], ["Si", 0.8283, 0.1655, 0.002], ["C", 0.1612, 0.6658, 0.0142], ["C", 0.326, 0.9958, 0.0125], ["C", 0.1618, 0.1695, 0.0143], ["C", 0.3284, 0.5028, 0.0134], ["C", 0.4977, 0.8364, 0.0141], ["C", 0.4944, 0.3347, 0.0136], ["C", 0.6601, 0.6658, 0.0125], ["C", 0.8301, 0.0007, 0.0146], ["C", 0.6631, 0.1703, 0.0134], ["C", 0.8296, 0.5007, 0.0145], ["C", 0.9929, 0.833, 0.0146], ["C", 0.9962, 0.3313, 0.0148], ["Si", 0.1664, 0.6673, 0.056], ["Si", 0.332, 0.9985, 0.0551], ["Si", 0.1659, 0.1673, 0.0562], ["Si", 0.333, 0.5006, 0.0558], ["Si", 0.4996, 0.8341, 0.0556], ["Si", 0.4992, 0.3337, 0.0558], ["Si", 0.6653, 0.6665, 0.0555], ["Si", 0.8325, 0.9998, 0.0562], ["Si", 0.6655, 0.167, 0.0557], ["Si", 0.8327, 0.5002, 0.0563], ["Si", 0.9991, 0.8332, 0.0561], ["Si", 0.9997, 0.3327, 0.0568], ["C", 0.1667, 0.5, 0.0698], ["C", 0.3333, 0.8333, 0.0698], ["C", 0.1667, 1.0, 0.0698], ["C", 0.3333, 0.3333, 0.0698], ["C", 0.5, 0.6667, 0.0698], ["C", 0.5, 0.1667, 0.0698], ["C", 0.6667, 0.5, 0.0698], ["C", 0.8333, 0.8333, 0.0698], ["C", 0.6667, 1.0, 0.0698], ["C", 0.8333, 0.3333, 0.0698], ["C", 0.0, 0.6667, 0.0698], ["C", 0.0, 0.1667, 0.0698], ["Si", 0.1667, 0.5, 0.1119], ["Si", 0.3333, 0.8333, 0.1119], ["Si", 0.1667, 1.0, 0.1119], ["Si", 0.3333, 0.3333, 0.1119], ["Si", 0.5, 0.6667, 0.1119], ["Si", 0.5, 0.1667, 0.1119], ["Si", 0.6667, 0.5, 0.1119], ["Si", 0.8333, 0.8333, 0.1119], ["Si", 0.6667, 1.0, 0.1119], ["Si", 0.8333, 0.3333, 0.1119], ["Si", 0.0, 0.6667, 0.1119], ["Si", 0.0, 0.1667, 0.1119], ["C", 0.1667, 0.6667, 0.1259], ["C", 0.3333, 0.0, 0.1259], ["C", 0.1667, 0.1667, 0.1259], ["C", 0.3333, 0.5, 0.1259], ["C", 0.5, 0.8333, 0.1259], ["C", 0.5, 0.3333, 0.1259], ["C", 0.6667, 0.6667, 0.1259], ["C", 0.8333, 0.0, 0.1259], ["C", 0.6667, 0.1667, 0.1259], ["C", 0.8333, 0.5, 0.1259], ["C", 0.0, 0.8333, 0.1259], ["C", 0.0, 0.3333, 0.1259], ["Si", 0.1667, 0.6667, 0.1678], ["Si", 0.3333, 0.0, 0.1678], ["Si", 0.1667, 0.1667, 0.1678], ["Si", 0.3333, 0.5, 0.1678], ["Si", 0.5, 0.8333, 0.1678], ["Si", 0.5, 0.3333, 0.1678], ["Si", 0.6667, 0.6667, 0.1678], ["Si", 0.8333, 0.0, 0.1678], ["Si", 0.6667, 0.1667, 0.1678], ["Si", 0.8333, 0.5, 0.1678], ["Si", 0.0, 0.8333, 0.1678], ["Si", 0.0, 0.3333, 0.1678], ["C", 1.0, 0.5, 0.1817], ["C", 0.1667, 0.8333, 0.1817], ["C", 0.0, 0.0, 0.1817], ["C", 0.1667, 0.3333, 0.1817], ["C", 0.3333, 0.6667, 0.1817], ["C", 0.3333, 0.1667, 0.1817], ["C", 0.5, 0.5, 0.1817], ["C", 0.6667, 0.8333, 0.1817], ["C", 0.5, 1.0, 0.1817], ["C", 0.6667, 0.3333, 0.1817], ["C", 0.8333, 0.6667, 0.1817], ["C", 0.8333, 0.1667, 0.1817], ["Si", 1.0, 0.5, 0.2238], ["Si", 0.1667, 0.8333, 0.2238], ["Si", 0.0, 0.0, 0.2238], ["Si", 0.1667, 0.3333, 0.2238], ["Si", 0.3333, 0.6667, 0.2238], ["Si", 0.3333, 0.1667, 0.2238], ["Si", 0.5, 0.5, 0.2238], ["Si", 0.6667, 0.8333, 0.2238], ["Si", 0.5, 1.0, 0.2238], ["Si", 0.6667, 0.3333, 0.2238], ["Si", 0.8333, 0.6667, 0.2238], ["Si", 0.8333, 0.1667, 0.2238], ["C", 0.1667, 0.6667, 0.2378], ["C", 0.3333, 0.0, 0.2378], ["C", 0.1667, 0.1667, 0.2378], ["C", 0.3333, 0.5, 0.2378], ["C", 0.5, 0.8333, 0.2378], ["C", 0.5, 0.3333, 0.2378], ["C", 0.6667, 0.6667, 0.2378], ["C", 0.8333, 0.0, 0.2378], ["C", 0.6667, 0.1667, 0.2378], ["C", 0.8333, 0.5, 0.2378], ["C", 0.0, 0.8333, 0.2378], ["C", 0.0, 0.3333, 0.2378], ["H", 0.1667, 0.6667, 0.2615], ["H", 0.3333, 0.0, 0.2615], ["H", 0.1667, 0.1667, 0.2615], ["H", 0.3333, 0.5, 0.2615], ["H", 0.5, 0.8333, 0.2615], ["H", 0.5, 0.3333, 0.2615], ["H", 0.6667, 0.6667, 0.2615], ["H", 0.8333, 0.0, 0.2615], ["H", 0.6667, 0.1667, 0.2615], ["H", 0.8333, 0.5, 0.2615], ["H", 0.0, 0.8333, 0.2615], ["H", 0.0, 0.3333, 0.2615], ["N", 0.4065, 0.2159, 0.7565], ["O", 0.4141, 0.4635, 0.7525], ["O", 0.3146, 0.1676, 0.9654], ["Y", 0.1896, 0.515, 0.68], ["N", 0.6693, 0.2894, 0.8798], ["O", 0.4483, 0.2911, 0.9176], ["Al", 0.9809, 0.3208, 0.9459], ["Al", 0.794, 0.4838, 0.8901], ["O", 0.3604, 0.2034, 0.647], ["Al", 0.9643, 0.8076, 0.7297], ["Al", 0.3257, 0.3918, 0.8375], ["O", 0.2583, 0.6412, 0.7678], ["Al", 0.0967, 0.5376, 0.8957], ["O", 0.5876, 0.0795, 0.776], ["O", 0.0134, 0.6746, 0.7422], ["N", 0.9375, 0.066, 0.6959], ["Al", 0.6732, 0.2368, 0.839], ["O", 0.9282, 0.8756, 0.907], ["O", 0.4678, 0.979, 0.6495], ["O", 0.0043, 0.0026, 0.9647], ["Al", 0.7815, 0.192, 0.8884], ["O", 0.1438, 0.1846, 0.9099], ["N", 0.9183, 0.0285, 0.8005], ["Al", 0.7058, 0.1914, 0.7499], ["N", 0.4829, 0.1488, 0.8231], ["O", 0.1813, 0.7122, 0.6894], ["N", 0.2643, 0.5207, 0.9044], ["O", 0.9604, 0.578, 0.911], ["N", 0.7151, 0.0189, 0.9069], ["Al", 0.588, 0.6197, 0.8051], ["N", 0.1159, 0.7969, 0.9606], ["Al", 0.965, 0.1729, 0.7741], ["O", 0.9801, 0.4746, 0.965], ["O", 0.8644, 0.5494, 0.6916], ["N", 0.306, 0.2592, 0.8097], ["Al", 0.4335, 0.3445, 0.7255], ["Y", 0.327, 0.8591, 0.9359], ["Al", 0.0045, 0.1637, 0.6598], ["N", 0.9683, 0.374, 0.7013], ["O", 0.8412, 0.6778, 0.6454], ["O", 0.0155, 0.5232, 0.6453], ["Al", 0.3178, 0.5236, 0.944], ["O", 0.3021, 0.1515, 0.8698], ["Al", 0.0261, 0.7104, 0.6703], ["Al", 0.4828, 0.2773, 0.88], ["O", 0.6844, 0.7, 0.6881], ["O", 0.6774, 0.8572, 0.9638], ["O", 0.1193, 0.2265, 0.7527], ["Al", 0.3665, 0.358, 0.6696], ["O", 0.9872, 0.304, 0.8014], ["Al", 0.0992, 0.1205, 0.7188], ["N", 0.1813, 0.3286, 0.6496], ["Al", 0.8668, 0.3684, 0.6643], ["O", 0.6609, 0.3619, 0.9635], ["Al", 0.1612, 0.7604, 0.8339], ["Al", 0.7857, 0.8572, 0.7817], ["O", 0.7953, 0.172, 0.8485], ["Al", 0.136, 0.323, 0.8916], ["Al", 0.8531, 0.1735, 0.7073], ["Al", 0.9222, 0.4926, 0.7236], ["Y", 0.548, 0.6789, 0.7279], ["O", 0.516, 0.5182, 0.6447], ["Al", 0.6983, 0.5251, 0.6718], ["N", 0.9471, 0.0254, 0.8611], ["Al", 0.0292, 0.8949, 0.9395], ["N", 0.7005, 0.3641, 0.6486], ["Al", 0.962, 0.6183, 0.9493], ["O", 0.617, 0.4714, 0.8002], ["Al", 0.3049, 0.0262, 0.741], ["Al", 0.3645, 0.8564, 0.6828], ["Al", 0.1468, 0.7187, 0.7709], ["Al", 0.4373, 0.9853, 0.7982], ["Al", 0.6755, 0.0033, 0.9459], ["O", 0.8363, 0.1696, 0.9642], ["N", 0.0231, 0.6325, 0.805], ["O", 0.982, 0.9964, 0.6436], ["N", 0.3264, 0.677, 0.9615], ["Al", 0.8145, 0.5785, 0.8181], ["O", 0.1439, 0.3207, 0.8524], ["O", 0.8376, 0.387, 0.7582], ["N", 0.548, 0.3915, 0.6948], ["N", 0.8549, 0.1967, 0.6492], ["Al", 0.8473, 0.8622, 0.6714], ["O", 0.6817, 0.537, 0.9102], ["Al", 0.9472, 0.9117, 0.8287], ["O", 0.8087, 0.797, 0.7469], ["O", 0.4829, 0.4338, 0.8636], ["Al", 0.522, 0.6877, 0.6662], ["O", 0.3932, 0.5273, 0.6912], ["O", 0.1967, 0.9806, 0.9162], ["O", 0.3607, 0.6726, 0.6452], ["O", 0.1553, 0.3562, 0.9624], ["O", 0.6377, 0.7543, 0.8771], ["O", 0.1182, 0.9818, 0.7374], ["O", 0.3699, 0.9931, 0.7077], ["O", 0.4701, 0.4933, 0.961], ["Al", 0.4909, 0.2833, 0.7945], ["Y", 0.4104, 0.7107, 0.8625], ["Al", 0.275, 0.1635, 0.9289], ["O", 0.2797, 0.9118, 0.7726], ["Al", 0.2868, 0.0981, 0.8323], ["N", 0.1225, 0.9153, 0.8402], ["O", 0.268, 0.242, 0.7036], ["O", 0.8347, 0.1327, 0.7475], ["O", 0.7883, 0.3924, 0.8189], ["N", 0.5141, 0.0073, 0.9605], ["Al", 0.6444, 0.5965, 0.8751], ["Al", 0.9327, 0.433, 0.7944], ["Al", 0.1, 0.0134, 0.882], ["O", 0.6832, 0.1751, 0.711], ["Y", 0.526, 0.182, 0.6782], ["O", 0.4868, 0.7968, 0.6956], ["N", 0.787, 0.7404, 0.8136], ["O", 0.9745, 0.8245, 0.6912], ["N", 0.3652, 0.8204, 0.8222], ["N", 0.4156, 0.5799, 0.8239], ["Al", 0.8008, 0.9218, 0.8894], ["O", 0.1518, 0.8356, 0.6444], ["N", 0.9693, 0.3317, 0.9044], ["Al", 0.3858, 0.693, 0.7957], ["O", 0.1728, 0.6703, 0.8676], ["Al", 0.577, 0.4296, 0.9407], ["Al", 0.2861, 0.2955, 0.7706], ["Al", 0.9533, 0.1685, 0.8338], ["O", 0.7937, 0.5856, 0.859], ["O", 0.8298, 0.6557, 0.9635], ["O", 0.6802, 0.8354, 0.6454], ["O", 0.5773, 0.7535, 0.78]]}, "structure_after_r2scan": {"lattice_angstrom": [[9.228, 5.328, 0.0], [-9.228, 5.328, 0.0], [0.0, 0.0, 45.011]], "sites_fractional": [["Si", 0.0079, 0.5061, 0.6078], ["Si", 0.1675, 0.8357, 0.6086], ["Si", 0.0007, 0.9977, 0.6065], ["Si", 0.173, 0.3337, 0.6106], ["Si", 0.3409, 0.6679, 0.6085], ["Si", 0.3404, 0.1725, 0.6102], ["Si", 0.5063, 0.5029, 0.6073], ["Si", 0.6737, 0.8373, 0.6083], ["Si", 0.4956, 0.9942, 0.6117], ["Si", 0.6753, 0.3382, 0.6107], ["Si", 0.8371, 0.668, 0.6078], ["Si", 0.836, 0.1712, 0.6111], ["C", 0.1745, 0.6709, 0.595], ["C", 0.3358, 0.0027, 0.5962], ["C", 0.1706, 0.1667, 0.5954], ["C", 0.337, 0.4999, 0.5949], ["C", 0.5048, 0.8356, 0.5955], ["C", 0.5068, 0.3365, 0.5952], ["C", 0.6714, 0.6696, 0.5943], ["C", 0.8362, 0.0045, 0.5946], ["C", 0.6652, 0.1647, 0.5973], ["C", 0.8392, 0.503, 0.5945], ["C", 0.0012, 0.833, 0.5937], ["C", 0.0054, 0.3366, 0.5956], ["Si", 0.1681, 0.6672, 0.553], ["Si", 0.3341, 0.0009, 0.5536], ["Si", 0.1676, 0.1669, 0.5533], ["Si", 0.3331, 0.4993, 0.553], ["Si", 0.501, 0.8343, 0.5532], ["Si", 0.5014, 0.3335, 0.5532], ["Si", 0.6675, 0.667, 0.5526], ["Si", 0.8332, 0.0012, 0.5529], ["Si", 0.6658, 0.1657, 0.5542], ["Si", 0.8339, 0.5002, 0.5529], ["Si", 1.0, 0.833, 0.5524], ["Si", 0.001, 0.3336, 0.5535], ["C", 0.1667, 0.5, 0.539], ["C", 0.3333, 0.8333, 0.539], ["C", 0.1667, 1.0, 0.539], ["C", 0.3333, 0.3333, 0.539], ["C", 0.5, 0.6667, 0.539], ["C", 0.5, 0.1667, 0.539], ["C", 0.6667, 0.5, 0.539], ["C", 0.8333, 0.8333, 0.539], ["C", 0.6667, 1.0, 0.539], ["C", 0.8333, 0.3333, 0.539], ["C", 0.0, 0.6667, 0.539], ["C", 0.0, 0.1667, 0.539], ["Si", 0.1667, 0.5, 0.497], ["Si", 0.3333, 0.8333, 0.497], ["Si", 0.1667, 1.0, 0.497], ["Si", 0.3333, 0.3333, 0.497], ["Si", 0.5, 0.6667, 0.497], ["Si", 0.5, 0.1667, 0.497], ["Si", 0.6667, 0.5, 0.497], ["Si", 0.8333, 0.8333, 0.497], ["Si", 0.6667, 1.0, 0.497], ["Si", 0.8333, 0.3333, 0.497], ["Si", 0.0, 0.6667, 0.497], ["Si", 0.0, 0.1667, 0.497], ["C", 0.1667, 0.6667, 0.4829], ["C", 0.3333, 0.0, 0.4829], ["C", 0.1667, 0.1667, 0.4829], ["C", 0.3333, 0.5, 0.4829], ["C", 0.5, 0.8333, 0.4829], ["C", 0.5, 0.3333, 0.4829], ["C", 0.6667, 0.6667, 0.4829], ["C", 0.8333, 0.0, 0.4829], ["C", 0.6667, 0.1667, 0.4829], ["C", 0.8333, 0.5, 0.4829], ["C", 0.0, 0.8333, 0.4829], ["C", 0.0, 0.3333, 0.4829], ["Si", 0.1667, 0.6667, 0.441], ["Si", 0.3333, 0.0, 0.441], ["Si", 0.1667, 0.1667, 0.441], ["Si", 0.3333, 0.5, 0.441], ["Si", 0.5, 0.8333, 0.441], ["Si", 0.5, 0.3333, 0.441], ["Si", 0.6667, 0.6667, 0.441], ["Si", 0.8333, 0.0, 0.441], ["Si", 0.6667, 0.1667, 0.441], ["Si", 0.8333, 0.5, 0.441], ["Si", 0.0, 0.8333, 0.441], ["Si", 0.0, 0.3333, 0.441], ["C", 1.0, 0.5, 0.4272], ["C", 0.1667, 0.8333, 0.4272], ["C", 0.0, 0.0, 0.4272], ["C", 0.1667, 0.3333, 0.4272], ["C", 0.3333, 0.6667, 0.4272], ["C", 0.3333, 0.1667, 0.4272], ["C", 0.5, 0.5, 0.4272], ["C", 0.6667, 0.8333, 0.4272], ["C", 0.5, 1.0, 0.4272], ["C", 0.6667, 0.3333, 0.4272], ["C", 0.8333, 0.6667, 0.4272], ["C", 0.8333, 0.1667, 0.4272], ["Si", 1.0, 0.5, 0.3851], ["Si", 0.1667, 0.8333, 0.3851], ["Si", 0.0, 0.0, 0.3851], ["Si", 0.1667, 0.3333, 0.3851], ["Si", 0.3333, 0.6667, 0.3851], ["Si", 0.3333, 0.1667, 0.3851], ["Si", 0.5, 0.5, 0.3851], ["Si", 0.6667, 0.8333, 0.3851], ["Si", 0.5, 1.0, 0.3851], ["Si", 0.6667, 0.3333, 0.3851], ["Si", 0.8333, 0.6667, 0.3851], ["Si", 0.8333, 0.1667, 0.3851], ["C", 0.1667, 0.6667, 0.3711], ["C", 0.3333, 0.0, 0.3711], ["C", 0.1667, 0.1667, 0.3711], ["C", 0.3333, 0.5, 0.3711], ["C", 0.5, 0.8333, 0.3711], ["C", 0.5, 0.3333, 0.3711], ["C", 0.6667, 0.6667, 0.3711], ["C", 0.8333, 0.0, 0.3711], ["C", 0.6667, 0.1667, 0.3711], ["C", 0.8333, 0.5, 0.3711], ["C", 0.0, 0.8333, 0.3711], ["C", 0.0, 0.3333, 0.3711], ["H", 0.1667, 0.6667, 0.3473], ["H", 0.3333, 0.0, 0.3473], ["H", 0.1667, 0.1667, 0.3473], ["H", 0.3333, 0.5, 0.3473], ["H", 0.5, 0.8333, 0.3473], ["H", 0.5, 0.3333, 0.3473], ["H", 0.6667, 0.6667, 0.3473], ["H", 0.8333, 0.0, 0.3473], ["H", 0.6667, 0.1667, 0.3473], ["H", 0.8333, 0.5, 0.3473], ["H", 0.0, 0.8333, 0.3473], ["H", 0.0, 0.3333, 0.3473], ["Si", 0.9952, 0.4924, 0.0028], ["Si", 0.1526, 0.8224, 0.999], ["Si", 0.9969, 0.9983, 0.0003], ["Si", 0.163, 0.332, 0.0006], ["Si", 0.3311, 0.6697, 0.9985], ["Si", 0.3261, 0.1618, 0.0007], ["Si", 0.4914, 0.4964, 0.9995], ["Si", 0.6633, 0.8328, 0.9994], ["Si", 0.4985, 0.9986, 0.9976], ["Si", 0.662, 0.3342, 0.9993], ["Si", 0.8289, 0.6647, 0.9999], ["Si", 0.828, 0.1619, 0.0017], ["C", 0.1617, 0.6621, 0.014], ["C", 0.3267, 0.9932, 0.0123], ["C", 0.1623, 0.1664, 0.0142], ["C", 0.329, 0.4994, 0.0132], ["C", 0.4977, 0.8328, 0.0139], ["C", 0.4948, 0.3315, 0.0135], ["C", 0.6608, 0.6627, 0.0123], ["C", 0.8305, 0.9978, 0.0144], ["C", 0.6635, 0.1676, 0.0132], ["C", 0.8303, 0.4984, 0.0141], ["C", 0.9935, 0.8306, 0.0144], ["C", 0.9961, 0.3277, 0.0146], ["Si", 0.1664, 0.6666, 0.0559], ["Si", 0.332, 0.9978, 0.0551], ["Si", 0.1658, 0.1668, 0.0561], ["Si", 0.333, 0.5001, 0.0557], ["Si", 0.4994, 0.8333, 0.0554], ["Si", 0.4992, 0.3332, 0.0557], ["Si", 0.6654, 0.6659, 0.0554], ["Si", 0.8327, 0.9994, 0.0561], ["Si", 0.6655, 0.1665, 0.0556], ["Si", 0.8328, 0.5, 0.0561], ["Si", 0.999, 0.8328, 0.056], ["Si", 0.9995, 0.332, 0.0567], ["C", 0.1667, 0.5, 0.0698], ["C", 0.3333, 0.8333, 0.0698], ["C", 0.1667, 1.0, 0.0698], ["C", 0.3333, 0.3333, 0.0698], ["C", 0.5, 0.6667, 0.0698], ["C", 0.5, 0.1667, 0.0698], ["C", 0.6667, 0.5, 0.0698], ["C", 0.8333, 0.8333, 0.0698], ["C", 0.6667, 1.0, 0.0698], ["C", 0.8333, 0.3333, 0.0698], ["C", 0.0, 0.6667, 0.0698], ["C", 0.0, 0.1667, 0.0698], ["Si", 0.1667, 0.5, 0.1119], ["Si", 0.3333, 0.8333, 0.1119], ["Si", 0.1667, 1.0, 0.1119], ["Si", 0.3333, 0.3333, 0.1119], ["Si", 0.5, 0.6667, 0.1119], ["Si", 0.5, 0.1667, 0.1119], ["Si", 0.6667, 0.5, 0.1119], ["Si", 0.8333, 0.8333, 0.1119], ["Si", 0.6667, 1.0, 0.1119], ["Si", 0.8333, 0.3333, 0.1119], ["Si", 0.0, 0.6667, 0.1119], ["Si", 0.0, 0.1667, 0.1119], ["C", 0.1667, 0.6667, 0.1259], ["C", 0.3333, 0.0, 0.1259], ["C", 0.1667, 0.1667, 0.1259], ["C", 0.3333, 0.5, 0.1259], ["C", 0.5, 0.8333, 0.1259], ["C", 0.5, 0.3333, 0.1259], ["C", 0.6667, 0.6667, 0.1259], ["C", 0.8333, 0.0, 0.1259], ["C", 0.6667, 0.1667, 0.1259], ["C", 0.8333, 0.5, 0.1259], ["C", 0.0, 0.8333, 0.1259], ["C", 0.0, 0.3333, 0.1259], ["Si", 0.1667, 0.6667, 0.1678], ["Si", 0.3333, 0.0, 0.1678], ["Si", 0.1667, 0.1667, 0.1678], ["Si", 0.3333, 0.5, 0.1678], ["Si", 0.5, 0.8333, 0.1678], ["Si", 0.5, 0.3333, 0.1678], ["Si", 0.6667, 0.6667, 0.1678], ["Si", 0.8333, 0.0, 0.1678], ["Si", 0.6667, 0.1667, 0.1678], ["Si", 0.8333, 0.5, 0.1678], ["Si", 0.0, 0.8333, 0.1678], ["Si", 0.0, 0.3333, 0.1678], ["C", 1.0, 0.5, 0.1817], ["C", 0.1667, 0.8333, 0.1817], ["C", 0.0, 0.0, 0.1817], ["C", 0.1667, 0.3333, 0.1817], ["C", 0.3333, 0.6667, 0.1817], ["C", 0.3333, 0.1667, 0.1817], ["C", 0.5, 0.5, 0.1817], ["C", 0.6667, 0.8333, 0.1817], ["C", 0.5, 1.0, 0.1817], ["C", 0.6667, 0.3333, 0.1817], ["C", 0.8333, 0.6667, 0.1817], ["C", 0.8333, 0.1667, 0.1817], ["Si", 1.0, 0.5, 0.2238], ["Si", 0.1667, 0.8333, 0.2238], ["Si", 0.0, 0.0, 0.2238], ["Si", 0.1667, 0.3333, 0.2238], ["Si", 0.3333, 0.6667, 0.2238], ["Si", 0.3333, 0.1667, 0.2238], ["Si", 0.5, 0.5, 0.2238], ["Si", 0.6667, 0.8333, 0.2238], ["Si", 0.5, 1.0, 0.2238], ["Si", 0.6667, 0.3333, 0.2238], ["Si", 0.8333, 0.6667, 0.2238], ["Si", 0.8333, 0.1667, 0.2238], ["C", 0.1667, 0.6667, 0.2378], ["C", 0.3333, 0.0, 0.2378], ["C", 0.1667, 0.1667, 0.2378], ["C", 0.3333, 0.5, 0.2378], ["C", 0.5, 0.8333, 0.2378], ["C", 0.5, 0.3333, 0.2378], ["C", 0.6667, 0.6667, 0.2378], ["C", 0.8333, 0.0, 0.2378], ["C", 0.6667, 0.1667, 0.2378], ["C", 0.8333, 0.5, 0.2378], ["C", 0.0, 0.8333, 0.2378], ["C", 0.0, 0.3333, 0.2378], ["H", 0.1667, 0.6667, 0.2615], ["H", 0.3333, 0.0, 0.2615], ["H", 0.1667, 0.1667, 0.2615], ["H", 0.3333, 0.5, 0.2615], ["H", 0.5, 0.8333, 0.2615], ["H", 0.5, 0.3333, 0.2615], ["H", 0.6667, 0.6667, 0.2615], ["H", 0.8333, 0.0, 0.2615], ["H", 0.6667, 0.1667, 0.2615], ["H", 0.8333, 0.5, 0.2615], ["H", 0.0, 0.8333, 0.2615], ["H", 0.0, 0.3333, 0.2615], ["N", 0.4053, 0.1983, 0.7561], ["O", 0.4121, 0.4459, 0.7525], ["O", 0.3162, 0.1639, 0.9654], ["Y", 0.1889, 0.5069, 0.6795], ["N", 0.6658, 0.2709, 0.8796], ["O", 0.4434, 0.2785, 0.9174], ["Al", 0.9806, 0.3134, 0.9459], ["Al", 0.7927, 0.466, 0.8903], ["O", 0.3623, 0.1983, 0.6465], ["Al", 0.9646, 0.7923, 0.729], ["Al", 0.3238, 0.3708, 0.8372], ["O", 0.2534, 0.6197, 0.7674], ["Al", 0.0968, 0.5254, 0.8958], ["O", 0.5852, 0.0578, 0.7751], ["O", 0.0131, 0.6592, 0.7418], ["N", 0.9382, 0.0555, 0.6954], ["Al", 0.6702, 0.2166, 0.8387], ["O", 0.9255, 0.8605, 0.9074], ["O", 0.4682, 0.9724, 0.6488], ["O", 0.0062, 0.9984, 0.9644], ["Al", 0.7793, 0.1761, 0.8883], ["O", 0.1408, 0.1698, 0.909], ["N", 0.914, 0.0074, 0.8003], ["Al", 0.7045, 0.1741, 0.7496], ["N", 0.4807, 0.1262, 0.8225], ["O", 0.1833, 0.7048, 0.6888], ["N", 0.2622, 0.506, 0.9042], ["O", 0.9607, 0.5665, 0.911], ["N", 0.7117, 0.0028, 0.9065], ["Al", 0.5857, 0.5966, 0.8042], ["N", 0.1168, 0.7893, 0.9606], ["Al", 0.9627, 0.1528, 0.7739], ["O", 0.9783, 0.4666, 0.9649], ["O", 0.8641, 0.5387, 0.6915], ["N", 0.3057, 0.2386, 0.8095], ["Al", 0.4326, 0.3286, 0.7254], ["Y", 0.3271, 0.8515, 0.9357], ["Al", 0.0049, 0.1563, 0.6596], ["N", 0.9676, 0.364, 0.7008], ["O", 0.8401, 0.6727, 0.6451], ["O", 0.0132, 0.5194, 0.6452], ["Al", 0.3167, 0.5149, 0.944], ["O", 0.3025, 0.1342, 0.8694], ["Al", 0.0281, 0.7006, 0.6696], ["Al", 0.4812, 0.2625, 0.8802], ["O", 0.6847, 0.6891, 0.6874], ["O", 0.6771, 0.8499, 0.9637], ["O", 0.1182, 0.2066, 0.7529], ["Al", 0.3653, 0.3497, 0.6693], ["O", 0.9847, 0.2836, 0.8012], ["Al", 0.0993, 0.1049, 0.7182], ["N", 0.1813, 0.3217, 0.6492], ["Al", 0.8661, 0.3619, 0.6642], ["O", 0.6616, 0.3571, 0.9633], ["Al", 0.1589, 0.7411, 0.8335], ["Al", 0.7834, 0.8357, 0.7815], ["O", 0.793, 0.153, 0.8486], ["Al", 0.1339, 0.3093, 0.8913], ["Al", 0.854, 0.1635, 0.7067], ["Al", 0.9197, 0.4786, 0.7235], ["Y", 0.5476, 0.6628, 0.7269], ["O", 0.514, 0.5124, 0.6444], ["Al", 0.6989, 0.5176, 0.6717], ["N", 0.9447, 0.0056, 0.8607], ["Al", 0.0229, 0.8817, 0.9404], ["N", 0.7, 0.3578, 0.6484], ["Al", 0.9623, 0.6105, 0.9492], ["O", 0.6158, 0.4494, 0.7997], ["Al", 0.3048, 0.0091, 0.7407], ["Al", 0.3671, 0.8469, 0.682], ["Al", 0.1448, 0.6999, 0.7707], ["Al", 0.4363, 0.9638, 0.7977], ["Al", 0.6752, 0.9946, 0.9458], ["O", 0.8348, 0.1627, 0.9638], ["N", 0.021, 0.6125, 0.8047], ["O", 0.9819, 0.99, 0.6431], ["N", 0.3248, 0.6697, 0.9608], ["Al", 0.8132, 0.558, 0.8179], ["O", 0.1433, 0.3034, 0.8523], ["O", 0.8358, 0.3707, 0.758], ["N", 0.5468, 0.3835, 0.6946], ["N", 0.8564, 0.1914, 0.649], ["Al", 0.8487, 0.8505, 0.6702], ["O", 0.6791, 0.5193, 0.9098], ["Al", 0.9445, 0.8911, 0.8286], ["O", 0.8089, 0.7798, 0.7465], ["O", 0.4831, 0.4178, 0.8631], ["Al", 0.5221, 0.6795, 0.6655], ["O", 0.3911, 0.5175, 0.6909], ["O", 0.1935, 0.9684, 0.9164], ["O", 0.3608, 0.6676, 0.6451], ["O", 0.1547, 0.3494, 0.9623], ["O", 0.6369, 0.7373, 0.8764], ["O", 0.1189, 0.9657, 0.7367], ["O", 0.3721, 0.9823, 0.7071], ["O", 0.47, 0.4865, 0.9605], ["Al", 0.489, 0.2618, 0.7941], ["Y", 0.4085, 0.6891, 0.8615], ["Al", 0.2702, 0.1509, 0.9292], ["O", 0.2792, 0.8928, 0.772], ["Al", 0.2852, 0.078, 0.8322], ["N", 0.1213, 0.8963, 0.8393], ["O", 0.268, 0.2287, 0.7032], ["O", 0.8357, 0.1193, 0.7469], ["O", 0.7871, 0.3717, 0.8188], ["N", 0.5135, 0.0005, 0.9599], ["Al", 0.6456, 0.5803, 0.8745], ["Al", 0.9312, 0.4134, 0.7942], ["Al", 0.0969, 0.9984, 0.8825], ["O", 0.6831, 0.1636, 0.7107], ["Y", 0.5256, 0.1734, 0.6775], ["O", 0.489, 0.7876, 0.6953], ["N", 0.7849, 0.7188, 0.813], ["O", 0.975, 0.8135, 0.6906], ["N", 0.362, 0.7975, 0.8214], ["N", 0.4127, 0.5576, 0.8229], ["Al", 0.7982, 0.905, 0.8895], ["O", 0.1507, 0.8285, 0.6439], ["N", 0.9676, 0.3199, 0.9041], ["Al", 0.3824, 0.6696, 0.7949], ["O", 0.1728, 0.6547, 0.8675], ["Al", 0.5713, 0.4164, 0.9405], ["Al", 0.2852, 0.2775, 0.7706], ["Al", 0.9492, 0.1467, 0.8334], ["O", 0.7936, 0.566, 0.8588], ["O", 0.8359, 0.6578, 0.9628], ["O", 0.6796, 0.8281, 0.645], ["O", 0.5754, 0.7323, 0.7796]]}, "definitions": "The barrier for holes is the channel's valence edge less the insulator's, and that for electrons is the insulator's conduction edge less the channel's. By our own rule, the glass's valence edge passes over one filled level for every 20 anions, which in oxides usually puts it 0.2 to 0.7 eV under the highest, and with nitrogen can put it further. Its conduction edge passes over up to as many empty levels that are spread over fewer than ten atoms.", "run_times": ["r²SCAN and HSE06 on the channel's crystal (8 atoms): 8 s on 16 vCPUs (Intel Xeon).", "melt, quench and vibrations of the glass with PET-MAD, 6 runs (129 atoms): 2,874 to 3,002 s each on 4 vCPUs (AMD EPYC).", "r²SCAN relaxation of the glass in the DFT code, 6 runs (129 atoms): 122 to 283 s each on 16 vCPUs (AMD EPYC).", "levels of the glass in the DFT code, once with HSE06 and twice with dielectric-dependent PBE0, 6 runs (129 atoms): 175 to 355 s each on 16 vCPUs (AMD EPYC).", "melt and quench of the insulator on the channel with PET-MAD, 10 runs (296 atoms): 1,371 to 2,612 s each on 16 vCPUs (AMD EPYC).", "r²SCAN relaxation of the stack in the DFT code, 10 runs (392 atoms): 145 to 282 s each on 16 vCPUs (AMD EPYC)."]}